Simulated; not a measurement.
{"formula": "TaNi4Zn5", "space_group": "P4/mmm", "property": "orbital make-up of the electronic states", "method": {"name": "r²SCAN, with Löwdin's projections of the states", "program": "our DFT code", "known_error": "In our tests on 61 crystals, our DFT code and VASP agreed within 0.05 eV on a centre and 1 point on a share nine times in ten, but another choice of orbitals often changes a share by 10 to 60% of itself, and typically moves a centre by 0.1 eV, or by 0.3 for an early metal's d and 0.7 for a metal's p."}, "notes": ["Our DFT code projects the states on free atoms' orbitals, made orthogonal by Löwdin's method, and our own script averages over energy, so counts and shares are approximate.", "A shell's centre is the mean energy of the middle 80% of its filled states, over all its element's atoms, and its marks are the means around their 10% and 90% points. Its count includes its share of the bonds, so a formally empty shell has one too.", "In our tests against measurement (in arXiv:1505.05245 and arXiv:2007.11150), r²SCAN put the d states of Zn and Cd 1.6 to 3.2 eV too high.", "Energies are from the Fermi level, and states are counted down to −12 eV, or −17 for Ta 5d and Zn 3d. A shell may have gaps between its marks, so its centre is a mean and needn't be a level. Weight in a distant band can pull a mark far out, and the centre too.", "Densities of states are of both spins, and are converged to about 5%, except beside narrow peaks and in dips. Those at the Fermi level are averaged over about 0.1 eV, so beside a steep edge they take in its tail.", "The rest of the states lies in shells that aren't named, such as most elements' outer s, or in no orbital, as between the atoms. Most metals' empty p shells aren't projected on, so their neighbours' counts and shares take in part of that weight.", "These states are calculated without spin–orbit coupling, which would split Ta 5d."], "values": {"filled_shells": {"Ta 5d": {"electrons_per_atom": 4.5, "centre_eV": -2.2, "lower_mark_eV": -5.7, "upper_mark_eV": -0.5}, "Ni 3d": {"electrons_per_atom": 9.1, "centre_eV": -1.82, "lower_mark_eV": -3.4, "upper_mark_eV": -0.9}, "Zn 3d": {"electrons_per_atom": 10.0, "centre_eV": -7.42, "lower_mark_eV": -7.9, "upper_mark_eV": -6.8}}, "states_at_the_fermi_level_per_eV_per_atom": 0.49, "mean_states_per_eV_per_atom_in_ranges_from_the_fermi_level": {"−1.5 to 0 eV": 1.16, "−0.3 to 0 eV": 0.45, "0 to 0.3 eV": 0.47, "0 to 1.5 eV": 0.37}, "shares_at_the_fermi_level_percent": {"Ni 3d": 54, "Ta 5d": 17, "Zn 3d": 1, "the rest": 28}, "states_at_the_fermi_level_per_eV_per_atom_of_its_element": {"Ta 5d": 0.84, "Ni 3d": 0.66, "Zn 3d": 0.013}}, "structure": {"cell": {"a": 2.829, "c": 15.491}, "sites": [["Ta", "1a", 0, 0, 0], ["Ni", "2g", 0, 0, 0.2201], ["Ni", "2g", 0, 0, 0.4064], ["Zn", "1d", 0.5, 0.5, 0.5], ["Zn", "2h", 0.5, 0.5, 0.126], ["Zn", "2h", 0.5, 0.5, 0.3127]], "relaxed_in": "r²SCAN", "starting_structure": "a calculated one from the Alexandria database"}, "ground_state": {"method": "r²SCAN", "program": "our DFT code", "energy_above_hull_meV_per_atom": 57, "magnetic_order": "none"}, "notes_on_the_results": {"notes": ["Within 1.5 eV of the Fermi level the density of states, per eV and atom and averaged over about 0.1 eV, is highest (3.05) at −1.20 eV. It stays above half of that from −1.93 to −1.02 eV, which reaches beyond those 1.5 eV. Within 1.5 eV of the Fermi level it is lowest (0.27) at +1.05 eV."]}, "run_times": {"this_property": ["Our DFT code, r²SCAN single point with density of states (10 atoms, 507 k-points, 2,645-point k-mesh for the density of states): 19 s on 16 vCPUs (AMD EPYC)."]}}